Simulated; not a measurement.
{"formula": "NaTl3Cu4Te2O12", "space_group": "C2/m", "property": "electric field gradients and quadrupole couplings", "method": {"name": "r²SCAN+U (U = 3 eV on Cu)", "program": "dft", "known_error": "In our tests on 74 crystals, none a known magnet or with a U, 83 quadrupole couplings lay typically 10% from the measured ones, but small ones can be far off, and in four salts with nearly degenerate d orbitals Fe's Mössbauer splittings were mostly 1.6 to 3 times too large."}, "notes": ["The gradients are for atoms at rest. Vzz is the tensor's principal value of largest size. A coupling is the size of eQVzz/h, for the isotope's tabulated quadrupole moment Q (Stone, IAEA, INDC(NDS)-0833, 2021). A site's number counts its element's sites in the structure's order.", "Spin–orbit coupling is left out, which can move the gradients at and beside Tl and Te. In our tests it moved some heavy elements' by next to nothing, and Bi's in Bi₂Se₃ by over half.", "We haven't compared a gradient at Tl1 and Tl2 with measurement, so the known error doesn't cover it.", "The gradients are those of the magnetic state, whose order, uneven filling of the orbitals or slight distortion can give a site a gradient or an asymmetry that the structure's symmetry forbids. Where it makes a site's atoms differ, the largest is given. An NQR line leaves out the hyperfine field of that order, which would split it.", "The remaining notes are on the crystal's structure and ground state.", "In our tests on ten oxides and oxychlorides of divalent Cu, the gap in r²SCAN with a U missed measured ones by 0.4 eV on average, and was from 1.0 too narrow to 0.4 too wide.", "r²SCAN+U can choose the wrong magnetic order, or give one to a crystal that really has none.", "Where Cu is beyond divalent, the gap and the moments can be false: r²SCAN with a U gave both to LaCuO₃, whose films are paramagnetic metals (Wang et al., arXiv:2504.07369, 2025)."], "caution": "Some of these results are doubtful; see the notes after them.", "structure": {"cell": {"a": 12.986, "b": 9.369, "c": 5.233, "beta": 104.46}, "sites": [["Na", "2a", 0, 0, 0], ["Tl", "2b", 0, 0.5, 0], ["Tl", "4h", 0, 0.2509, 0.5], ["Cu", "8j", 0.2366, 0.1641, 0.2582], ["Te", "4i", 0.2135, 0, 0.7631], ["O", "4i", 0.1136, 0, 0.4332], ["O", "4i", 0.3051, 0, 0.1297], ["O", "8j", 0.1415, 0.1507, 0.9035], ["O", "8j", 0.1972, 0.3568, 0.353]], "relaxed_in": "r²SCAN+U (U = 3 eV on Cu)", "starting_structure": "a calculated one from the Materials Project"}, "values": {"sites": {"Na": {"Vzz_1e21_V_per_m2": -1.02, "asymmetry": 0.67, "isotope": "23Na", "quadrupole_coupling_size_MHz": 2.58, "highest_NQR_line_MHz": 1.38}, "Tl1": {"Vzz_1e21_V_per_m2": -14.4, "asymmetry": 0.62}, "Tl2": {"Vzz_1e21_V_per_m2": 15.7, "asymmetry": 0.61}, "Cu": {"Vzz_1e21_V_per_m2": -14.5, "asymmetry": 0.21, "Vzz_axis": "at 82° to its shortest bond (to O)", "isotope": "63Cu", "quadrupole_coupling_size_MHz": 76.9, "highest_NQR_line_MHz": 38.7}, "Te": {"Vzz_1e21_V_per_m2": -4.44, "asymmetry": 0.58}, "O1": {"Vzz_1e21_V_per_m2": 11.1, "asymmetry": 0.17, "isotope": "17O", "quadrupole_coupling_size_MHz": 6.85, "highest_NQR_line_MHz": 2.04}, "O2": {"Vzz_1e21_V_per_m2": 6.92, "asymmetry": 0.27, "isotope": "17O", "quadrupole_coupling_size_MHz": 4.29, "highest_NQR_line_MHz": 1.27}, "O3": {"Vzz_1e21_V_per_m2": 8.62, "asymmetry": 0.9, "isotope": "17O", "quadrupole_coupling_size_MHz": 5.33, "highest_NQR_line_MHz": 1.43}, "O4": {"Vzz_1e21_V_per_m2": 8.98, "asymmetry": 0.4, "isotope": "17O", "quadrupole_coupling_size_MHz": 5.56, "highest_NQR_line_MHz": 1.62}}}, "ground_state": {"method": "r²SCAN+U", "program": "dft", "energy_above_hull_meV_per_atom": 0, "magnetic_order": "antiferromagnetic"}, "notes_on_the_results": {"notes": ["By Löwdin's projections, Cu's d orbitals hold 9.30 electrons, and dxy + dx²−y² − (dxz + dyz)/2 − dz² is −0.63, with z along the axis of Vzz. These counts move charge from anions to cations, so they compare only between sites with like neighbours, and to about 0.03 electron. A positive imbalance makes Vzz more positive, but uneven p orbitals, which aren't counted, often outweigh it.", "Where the asymmetry is near 1, Vzz's sign and axis say little.", "The remaining notes are on the crystal's structure and ground state.", "The electrons with a U may settle in several states, and this is the lowest that a search found in this cell."]}, "run_times": {"this_property": ["r²SCAN+U single point with electric field gradients (44 atoms, 72 k-points, spin-polarised): 65 s on 16 vCPUs (AMD EPYC).", "r²SCAN+U single point (44 atoms, 72 k-points, spin-polarised): 84 s on 16 vCPUs (AMD EPYC).", "Together these used 40 vCPU-minutes."]}}